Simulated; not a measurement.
{"material": "amorphous HfSiO₄", "defect": "Si in place of Hf", "method": "These results are calculated by density functional theory, in the hybrid HSE06 unless a key names another functional. The film is modelled by 6 periodic cells, with no surface, which were chosen from 8 for a low energy, a wide gap and few dangling bonds. First the learned potential PET-MAD-S 1.6 quenched them from the melt at about 70 K/ps, with springs to keep hot anions from pairing. r²SCAN then aged each by keeping whichever of over 100 local disturbances lowered it, and r²SCAN+rVV10 relaxed it to zero stress. Plain r²SCAN then relaxed its atoms once more. Each site is a random Hf atom of a cell. The film only relaxes about the defect, and isn't melted or annealed with it, so an impurity that was there during growth may be bonded otherwise. Our plane-wave PAW DFT code relaxed each charge at fixed volume and spin, first in r²SCAN (500 eV) from distorted starts and from the neighbouring charges' structures, and then in HSE06 (450 eV) from the best of those, at Γ. Spin–orbit coupling and zero-point motion are left out. Charged cells have Kumagai and Oba's correction, and vertical levels that of Gake et al., both in our own code, with the film's dielectric constants from perturbation theory in r²SCAN, at Γ in one to three of its cells.", "known_error": "In our tests, mostly on vacancies, H and main-group guests in oxides and nitrides, a site's thermodynamic level in HSE06 moved by 0.05 eV in VASP at the same structures (root mean square), by 0.2 in a cell four times as large, and by 0.2 with 60% more starts, which moved a mean of six sites by 0.1. Most hardly moved, and a few by 1 eV or more. Those starts moved HSE06's vertical levels by 0.4 eV, and formation energies in both HSE06 and r²SCAN by 0.2, apart from two sites in Si₃N₄. Where we compared them, HSE06's gaps of such cells lay from about 1.5 eV under measured ones (SiO₂ and AlN) to about 1 over (Nb₂O₅), so whether a level near an edge is in a real film's gap isn't settled.", "check_against_measurements": "In HSE06, eleven vertical levels in amorphous oxides were 0.9 eV from measured absorption, photoemission and detrapping energies (root mean square), which misses our bar of 0.6, though an absorption also has the attraction that these leave out. The error in a change was 1.2 eV, against 2.1 for predicting none. HSE06's thermodynamic levels in two silicate glasses failed against redox potentials in melts: under 80% of pairs were in order, and changes were worse than predicting none. A melt compensates each charge and these cells don't, and the errors follow the defect's charge, by about 1 eV for each unit.", "definitions": "A level is the Fermi level at which two relaxed charges are equal in energy, whatever barrier lies between them. A vertical level keeps the atoms of its first charge, and has no attraction between electron and hole. Each method's edges are its own highest filled and lowest empty levels of the same cell with nothing added. They can be tail states, and they and the film's own traps can lie on the miscoordinated atoms that a fast quench leaves. U is the level at which a charge gains an electron less that at which it loses one. It is given only at sites where every carrier is on or beside the defect, and the spin on the Si changes in both steps with no bond between anions made or broken, so its mean needn't be the difference of the mean levels. A carrier counts as spread if under about half of it lies in a sphere of 15 atoms' volume. So small a cell can't hold a shallow, hydrogen-like state. A state with no unpaired electron is spin-restricted. Each method has its own state of each charge, which is the lowest that it found, except that one with a spread carrier has to be 0.7 eV lower to count, and one with a carrier trapped elsewhere 0.5 eV. Charges that weren't tried can be lower, as the film itself can trap further carriers. A bond is any contact within 0.45 Å of the covalent radii's sum that no third atom bridges at over 80°. Formation energies have the Fermi level at the method's own valence edge, and exchange atoms with Si and hcp Hf. They leave out what the glass itself gained, where undoing the defect shows a gain. If the Si held all the change, its formal valence would be the charge plus 4. An atom's spin or share is that in its Voronoi cell.", "charges_tried": ["+1", "0", "−1", "−2"], "site": "2 of 6", "place_angstrom": [1.93, 1.25, 8.39], "bonds_of_the_Hf_that_was_there_in_r2scan": "O at 1.94, O at 1.95, O at 1.99, O at 2.09, O at 2.21 Å", "the_host_cells_atoms_by_number_of_bonds_in_r2scan": {"Hf": {"5": 3, "6": 8, "7": 5, "8": 2}, "O": {"2": 35, "3": 32, "4": 5}, "Si": {"4": 18}}, "structure_before_relaxing_made_from_the_r2scan_host": {"lattice_angstrom": [[11.216, -0.168, -0.146], [-0.168, 11.274, -0.493], [-0.139, -0.49, 11.715]], "positions_angstrom": {"Hf1": [2.91, 9.06, 1.54], "Hf2": [10.09, 8.39, 4.92], "Hf3": [0.16, 4.84, 1.02], "Hf4": [9.53, 5.81, 10.0], "Hf5": [2.87, 10.13, 9.76], "Hf6": [6.29, 4.38, 2.33], "Hf7": [3.73, 6.86, 9.02], "Hf8": [10.75, 9.46, 1.72], "Hf9": [5.75, 0.67, 1.84], "Hf10": [1.45, 8.65, 7.02], "Hf11": [9.83, 2.53, 3.53], "Hf12": [9.43, 9.12, 8.58], "Hf13": [6.83, 5.53, 8.17], "Hf14": [1.08, 7.36, 10.75], "Hf15": [6.08, 7.21, 0.32], "Hf16": [0.97, 0.13, 5.03], "Hf17": [6.47, 8.53, 9.3], "O18": [9.74, 5.62, 2.14], "O19": [7.27, 0.01, 6.18], "O20": [1.06, 9.47, 5.3], "O21": [1.35, 10.7, 2.19], "O22": [5.61, 6.73, 10.04], "O23": [9.31, 8.12, 2.23], "O24": [11.22, 6.27, -0.28], "O25": [7.49, 9.39, 7.6], "O26": [4.58, 8.04, 1.12], "O27": [2.6, 1.83, 1.89], "O28": [9.45, 2.21, 8.17], "O29": [4.78, 4.81, 3.42], "O30": [7.71, 4.03, 3.76], "O31": [6.89, 4.81, 6.34], "O32": [3.09, 2.79, 7.92], "O33": [0.94, 1.02, 6.74], "O34": [7.64, 3.45, 0.33], "O35": [2.51, 5.75, 4.5], "O36": [10.19, -0.3, 8.95], "O37": [7.93, 9.89, 9.94], "O38": [8.47, 1.25, 4.09], "O39": [7.17, 4.47, 9.86], "O40": [9.7, 3.88, 11.03], "O41": [3.83, 0.64, 9.33], "O42": [7.16, 6.43, 2.04], "O43": [5.62, 9.14, 5.75], "O44": [0.48, 1.97, 9.48], "O45": [6.55, 2.37, 5.43], "O46": [9.89, 2.95, 1.48], "O47": [4.76, 4.96, 8.35], "O48": [11.25, 4.01, 7.08], "O49": [0.69, 6.78, 6.68], "O50": [2.0, 0.77, -0.49], "O51": [8.05, 7.11, 8.97], "O52": [5.71, 2.35, 10.27], "O53": [11.26, 1.35, 3.76], "O54": [1.95, -0.84, 8.53], "O55": [7.51, 0.28, 1.08], "O56": [3.42, 7.96, 6.87], "O57": [9.55, 10.2, 0.39], "O58": [0.28, 7.05, 3.86], "O59": [8.51, 6.8, -0.02], "O60": [8.97, 4.82, 8.13], "O61": [2.76, 0.8, 4.42], "O62": [4.92, 6.66, 5.15], "O63": [4.0, 4.26, 5.93], "O64": [10.4, 7.92, 9.88], "O65": [4.52, 8.95, 9.31], "O66": [2.79, 6.28, 10.58], "O67": [2.41, 8.95, 11.32], "O68": [0.91, 8.43, 1.08], "O69": [9.02, 3.35, 5.86], "O70": [3.8, 10.9, 1.83], "O71": [0.2, 5.91, 9.16], "O72": [5.77, 7.29, 7.58], "O73": [6.1, 0.27, 3.76], "O74": [1.98, 8.13, 9.0], "O75": [10.45, 9.96, 3.64], "O76": [1.57, 5.7, 2.08], "O77": [9.32, 1.36, 10.7], "O78": [4.89, 0.57, -0.14], "O79": [2.42, 5.34, 7.86], "O80": [9.3, 6.49, 4.73], "O81": [10.82, 4.25, 3.93], "O82": [3.54, 2.85, -0.38], "O83": [6.97, 9.04, -0.13], "O84": [8.25, 8.99, 5.14], "O85": [5.72, 2.57, 1.97], "O86": [-0.79, 8.85, 7.06], "O87": [5.74, 5.06, 0.31], "O88": [2.63, 7.98, 3.17], "O89": [1.11, 3.29, 0.37], "Si90": [7.08, 0.92, 4.85], "Si91": [2.23, 2.15, 0.32], "Si92": [10.29, 5.73, 3.76], "Si93": [9.19, 3.06, 0.0], "Si94": [7.47, 3.69, 5.36], "Si95": [4.91, 7.8, 6.26], "Si96": [8.21, -0.95, 0.35], "Si97": [8.7, 6.79, 1.59], "Si98": [3.6, 4.21, 7.48], "Si99": [6.42, 3.61, 10.97], "Si100": [4.05, 5.35, 4.75], "Si101": [7.13, 9.71, 6.02], "Si102": [10.17, 1.27, 9.29], "Si103": [1.81, 6.64, 3.36], "Si104": [4.61, 1.87, -1.09], "Si105": [2.7, 0.56, 2.85], "Si106": [0.77, 5.55, 7.69], "Si107": [9.69, 3.58, 7.34], "Si108": [1.93, 1.25, 8.39]}}, "gap_in_hse06_ev": 6.01, "gap_in_r2scan_ev": 4.84, "levels": [{"charges": "+1/0", "above_valence_edge_in_hse06_ev": 0.76, "below_conduction_edge_in_hse06_ev": 5.25, "above_valence_edge_in_r2scan_ev": 0.05, "notes_on_hse06": ["Here the spin changes on the atoms beside the Si, and hardly on the Si itself."]}, {"charges": "0/−1", "above_valence_edge_in_hse06_ev": 5.58, "below_conduction_edge_in_hse06_ev": 0.43, "above_valence_edge_in_r2scan_ev": 4.69, "notes_on_hse06": ["Here a carrier lies mainly on the film's atoms beyond the defect's first neighbours at charge −1, in a trap that the film has anyway or that the defect made."]}, {"charges": "−1/−2", "above_valence_edge_in_hse06_ev": 5.06, "below_conduction_edge_in_hse06_ev": 0.95, "above_valence_edge_in_r2scan_ev": 4.31, "notes_on_hse06": ["Here a carrier lies mainly on the film's atoms beyond the defect's first neighbours at charge −1, in a trap that the film has anyway or that the defect made."]}, {"charges": "0/−2", "above_valence_edge_in_hse06_ev": 5.32, "below_conduction_edge_in_hse06_ev": 0.69, "above_valence_edge_in_r2scan_ev": 4.5}], "vertical_levels": [{"from_charge": "+1", "to_charge": "0", "above_valence_edge_in_hse06_ev": 2.53, "below_conduction_edge_in_hse06_ev": 3.48}, {"from_charge": "−2", "to_charge": "−1", "above_valence_edge_in_hse06_ev": 0.21, "below_conduction_edge_in_hse06_ev": 5.8}], "states_in_hse06": [{"charge": "+1", "unpaired_electrons": 1, "carriers": "on or beside the defect", "lowest_of_the_charges_tried_at_fermi_levels": "below 0.76 eV", "formation_energy_in_r2scan_ev": 3.0, "correction_included_in_hse06_ev": -0.11, "bonds_of_the_added_Si": "O at 1.64, O at 1.69, O at 1.70, O at 1.73, O at 1.82 Å", "atoms_with_most_spin": [{"atom": "O33", "spin": 0.77, "from_the_added_atom_angstrom": 1.7, "bonds": "Si at 1.69, Hf at 2.11 Å"}, {"atom": "O54", "spin": 0.15, "from_the_added_atom_angstrom": 1.8, "bonds": "Si at 1.82, Hf at 2.13, Hf at 2.23 Å"}], "other_minima": [{"uncorrected_energy_over_this_in_hse06_ev": -0.14, "unpaired_electrons": 1, "carriers": "some trapped elsewhere in the film"}], "unpaired_electrons_tried_in_either_method": [1], "starts": {"HSE06": 3, "r²SCAN": 9}, "largest_force_ev_per_angstrom": 0.032, "relaxed_positions_of_atoms_that_moved_over_0.15_angstrom": {"Hf2": [9.81, 8.34, 4.8], "Hf16": [1.22, 0.08, 4.98], "O20": [1.64, 9.66, 5.35], "O23": [9.35, 8.12, 2.39], "O27": [2.56, 1.98, 1.93], "O28": [9.81, 2.21, 8.2], "O32": [2.94, 2.72, 7.95], "O33": [1.63, 0.94, 6.86], "O34": [7.77, 3.09, 0.02], "O36": [10.35, -0.34, 8.86], "O41": [3.66, 0.87, 9.32], "O43": [5.47, 9.15, 5.81], "O44": [0.94, 1.75, 9.29], "O50": [2.06, 0.79, -0.34], "O52": [5.64, 2.51, 10.15], "O53": [11.24, 1.36, 4.11], "O54": [2.02, -0.56, 8.5], "O61": [2.9, 0.9, 4.33], "O66": [2.67, 6.37, 10.53], "O70": [3.8, 10.98, 1.68], "O74": [1.95, 8.37, 9.01], "O75": [10.67, 9.86, 3.75], "O77": [9.85, 1.34, 10.69], "O78": [4.91, 0.68, -0.29], "O84": [8.01, 8.93, 5.02], "O85": [5.86, 2.62, 1.91], "O86": [-0.8, 8.96, 6.82], "O87": [5.99, 4.99, 0.38], "Si93": [9.38, 2.96, -0.07], "Si99": [6.57, 3.55, 10.96], "Si101": [6.99, 9.7, 5.98], "Si102": [10.58, 1.21, 9.23], "Si104": [4.57, 2.04, -1.11], "Si108": [2.24, 1.24, 8.41]}}, {"charge": "0", "unpaired_electrons": 0, "lowest_of_the_charges_tried_at_fermi_levels": "above 0.76 eV and below 5.32 eV", "formation_energy_in_r2scan_ev": 3.06, "bonds_of_the_added_Si": "O at 1.64, O at 1.66, O at 1.74, O at 1.79, O at 1.87 Å", "unpaired_electrons_tried_in_either_method": [0], "starts": {"HSE06": 1, "r²SCAN": 9}, "largest_force_ev_per_angstrom": 0.023, "relaxed_positions_of_atoms_that_moved_over_0.15_angstrom": {"Hf2": [9.87, 8.32, 4.82], "Hf9": [5.79, 0.75, 1.71], "Hf10": [1.46, 8.81, 7.02], "Hf16": [1.25, 0.18, 5.15], "O20": [1.67, 9.66, 5.33], "O23": [9.37, 8.12, 2.4], "O28": [9.82, 2.23, 8.19], "O32": [2.96, 2.74, 8.02], "O33": [1.48, 1.09, 6.83], "O34": [7.73, 3.08, -0.04], "O36": [10.31, -0.34, 8.84], "O41": [3.61, 0.84, 9.29], "O44": [0.93, 1.71, 9.31], "O48": [11.24, 4.15, 6.98], "O49": [0.74, 6.92, 6.73], "O50": [2.04, 0.76, -0.31], "O52": [5.57, 2.54, 10.12], "O54": [2.0, -0.63, 8.55], "O61": [2.92, 0.88, 4.34], "O63": [3.88, 4.19, 6.01], "O70": [3.83, 10.99, 1.68], "O73": [6.12, 0.31, 3.62], "O74": [1.97, 8.29, 9.02], "O75": [10.7, 9.85, 3.8], "O77": [9.82, 1.33, 10.67], "O78": [4.9, 0.71, -0.31], "O84": [8.06, 8.9, 5.04], "O85": [5.86, 2.64, 1.91], "O86": [-0.78, 8.96, 6.85], "O87": [5.98, 5.01, 0.38], "Si93": [9.33, 2.96, -0.11], "Si98": [3.5, 4.15, 7.58], "Si102": [10.57, 1.2, 9.21], "Si104": [4.51, 2.05, -1.17], "Si108": [2.16, 1.22, 8.31]}}, {"charge": "−1", "unpaired_electrons": 1, "carriers": "some trapped elsewhere in the film", "formation_energy_in_r2scan_ev": 7.75, "correction_included_in_hse06_ev": 0.39, "bonds_of_the_added_Si": "O at 1.64, O at 1.66, O at 1.74, O at 1.79, O at 1.86 Å", "atoms_with_most_spin": [{"atom": "Hf15", "spin": 0.5, "from_the_added_atom_angstrom": 7.8, "bonds": "O at 1.93, O at 2.14, O at 2.15, O at 2.26, O at 2.28, O at 2.44 Å"}, {"atom": "Si97", "spin": 0.11, "from_the_added_atom_angstrom": 8.9, "bonds": "O at 1.63, O at 1.63, O at 1.64, O at 1.70 Å"}], "other_minima": [{"uncorrected_energy_over_this_in_hse06_ev": 0.13, "unpaired_electrons": 1}, {"uncorrected_energy_over_this_in_hse06_ev": 0.82, "unpaired_electrons": 1, "carriers": "on or beside the defect"}], "unpaired_electrons_tried_in_either_method": [1], "starts": {"HSE06": 3, "r²SCAN": 19}, "largest_force_ev_per_angstrom": 0.019, "relaxed_positions_of_atoms_that_moved_over_0.15_angstrom": {"Hf2": [9.85, 8.32, 4.8], "Hf10": [1.47, 8.8, 7.02], "Hf16": [1.23, 0.18, 5.15], "O20": [1.67, 9.67, 5.34], "O23": [9.36, 8.12, 2.44], "O27": [2.53, 1.97, 1.95], "O28": [9.82, 2.22, 8.2], "O29": [4.73, 4.7, 3.52], "O32": [2.97, 2.72, 8.02], "O33": [1.47, 1.09, 6.83], "O34": [7.74, 3.04, -0.07], "O36": [10.33, -0.35, 8.82], "O37": [8.07, 9.87, 9.88], "O41": [3.61, 0.83, 9.3], "O42": [7.21, 6.29, 2.19], "O44": [0.94, 1.7, 9.31], "O48": [11.25, 4.14, 6.98], "O50": [2.03, 0.76, -0.3], "O52": [5.56, 2.53, 10.13], "O54": [2.01, -0.63, 8.55], "O57": [9.52, 10.09, 0.48], "O61": [2.9, 0.9, 4.35], "O63": [3.88, 4.19, 6.01], "O70": [3.8, 11.0, 1.69], "O74": [1.97, 8.3, 9.02], "O75": [10.69, 9.86, 3.81], "O77": [9.84, 1.31, 10.67], "O78": [4.9, 0.69, -0.31], "O83": [6.92, 9.1, -0.3], "O84": [8.03, 8.9, 5.03], "O85": [5.86, 2.58, 1.9], "O86": [-0.78, 8.94, 6.83], "O87": [5.99, 4.96, 0.4], "Si93": [9.34, 2.95, -0.12], "Si98": [3.5, 4.14, 7.58], "Si102": [10.58, 1.18, 9.21], "Si104": [4.5, 2.04, -1.15], "Si108": [2.16, 1.21, 8.31]}}, {"charge": "−2", "unpaired_electrons": 0, "carriers": "on or beside the defect", "lowest_of_the_charges_tried_at_fermi_levels": "above 5.32 eV", "formation_energy_in_r2scan_ev": 12.06, "correction_included_in_hse06_ev": 0.7, "bonds_of_the_added_Si": "O at 1.61, O at 1.66, O at 1.71, Si at 2.48 Å", "other_minima": [{"uncorrected_energy_over_this_in_hse06_ev": 0.28, "unpaired_electrons": 0}, {"uncorrected_energy_over_this_in_hse06_ev": 0.3, "unpaired_electrons": 2, "carriers": "some trapped elsewhere in the film"}], "unpaired_electrons_tried_in_either_method": [0, 2], "starts": {"HSE06": 3, "r²SCAN": 30}, "largest_force_ev_per_angstrom": 0.032, "relaxed_positions_of_atoms_that_moved_over_0.15_angstrom": {"Hf2": [10.32, 8.34, 5.06], "Hf3": [0.67, 5.35, 0.45], "Hf4": [9.14, 5.72, 9.98], "Hf5": [3.06, 10.34, 9.95], "Hf6": [6.31, 4.47, 2.47], "Hf7": [3.25, 6.02, 9.59], "Hf9": [5.72, 0.79, 1.72], "Hf10": [1.78, 8.57, 7.19], "Hf12": [9.49, 9.33, 8.52], "Hf13": [6.51, 4.96, 7.88], "Hf14": [0.77, 7.67, 10.64], "Hf16": [1.2, 0.15, 5.31], "O19": [7.1, -0.14, 6.02], "O20": [1.11, 9.51, 5.58], "O21": [1.31, 10.79, 1.89], "O22": [5.18, 6.76, 10.22], "O24": [10.74, 6.76, -0.38], "O27": [2.63, 2.01, 2.04], "O28": [9.8, 2.31, 8.2], "O29": [4.76, 4.66, 3.56], "O30": [7.86, 3.87, 3.64], "O31": [6.95, 4.81, 5.96], "O32": [5.67, 3.15, 7.59], "O33": [1.94, 1.02, 6.95], "O34": [7.94, 3.19, -0.1], "O36": [10.41, -0.16, 8.62], "O38": [8.52, 1.09, 4.03], "O39": [7.16, 4.66, 9.89], "O40": [9.94, 3.93, 11.16], "O41": [3.55, 1.13, 9.31], "O42": [7.12, 6.47, 2.25], "O43": [5.97, 8.69, 5.53], "O44": [1.04, 2.0, 9.15], "O45": [6.53, 2.26, 5.18], "O46": [9.85, 2.56, 1.53], "O47": [4.41, 4.94, 8.32], "O48": [11.04, 4.26, 6.95], "O49": [1.02, 6.74, 6.76], "O50": [2.11, 0.91, -0.25], "O51": [8.29, 7.33, 9.23], "O52": [5.59, 2.64, 10.26], "O53": [11.32, 1.35, 4.25], "O54": [2.09, -1.19, 8.93], "O55": [7.38, 0.27, 0.92], "O56": [3.68, 8.28, 6.75], "O57": [9.42, 10.26, 0.51], "O59": [8.26, 6.68, 0.11], "O60": [8.67, 4.66, 8.04], "O61": [2.83, 0.55, 4.31], "O62": [4.81, 6.32, 5.47], "O63": [3.72, 3.94, 5.94], "O64": [10.75, 8.84, 9.93], "O65": [4.82, 9.52, 9.34], "O66": [2.0, 5.77, 11.13], "O67": [2.51, 8.84, 11.18], "O69": [8.95, 3.12, 5.86], "O70": [3.77, 10.95, 1.6], "O71": [-0.26, 6.21, 9.08], "O72": [5.94, 7.08, 7.65], "O73": [6.1, 0.21, 3.57], "O74": [2.18, 7.52, 9.06], "O75": [10.77, 9.88, 3.67], "O77": [10.03, 1.4, 10.64], "O78": [4.84, 0.91, -0.25], "O79": [1.95, 4.91, 8.49], "O82": [3.46, 3.16, -0.24], "O84": [8.57, 9.18, 5.16], "O85": [5.88, 2.68, 1.86], "O86": [-0.73, 8.66, 7.18], "O87": [6.01, 5.01, 0.42], "O89": [1.05, 3.4, 0.45], "Si90": [7.08, 0.79, 4.69], "Si91": [2.22, 2.33, 0.47], "Si93": [9.57, 2.96, -0.01], "Si94": [7.5, 3.53, 5.2], "Si95": [5.07, 7.63, 6.34], "Si98": [4.07, 3.51, 7.48], "Si99": [6.63, 3.61, 11.0], "Si100": [3.94, 5.12, 4.87], "Si101": [7.25, 9.6, 5.93], "Si102": [10.68, 1.32, 9.13], "Si104": [4.47, 2.23, -1.08], "Si106": [0.65, 5.61, 7.84], "Si108": [2.41, 1.84, 8.25]}}]}